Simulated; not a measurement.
{"material": "amorphous Ni₆₃B₃₇", "family": "amorphous metals", "design": {"base": "Ni", "second": "B", "second_percent": 37, "third": null, "third_percent": 0, "fourth": null, "fourth_percent": 0}, "nominal_atomic_percent": {"B": 37.0, "Ni": 63.0}, "method": "One cell of this glass, which learned potentials quenched from the melt and DFT then relaxed. One cell's values scatter about the glass's. So fast a quench leaves more disorder than a real glass has, and the composition may really crystallise or unmix. VASP then calculated the cells in r²SCAN at one k-point, without spin. A cell counts as relaxed if no force is over 0.15 eV/Å. For the moduli, our DFT code relaxed the atoms of this cell further, to a tolerance of 0.01 eV/Å, in r²SCAN at one k-point, at VASP's volume and with spin treated as in VASP. No atom moved by more than 0.06 Å. Our DFT code then relaxed the atoms again under each of six strains, at ±1%. A cell gives no moduli if an atom then moves by over 0.15 Å. One k-point is coarse for a metal, so a finer mesh could move the moduli either way. The moduli are Voigt's averages, an upper bound. Neighbours are counted within the mean of their solid-angle shells (but within 0.4 Å of the sum of their covalent radii for a pair of B or P with B, Si, P or Ge), and their means are over the atoms. The mean bond length averages each kind of bond's median. The formation energy is from the elements' crystals and molecules, whose runs had their own cutoff and k-meshes, with no correction.", "check_against_measurements": {"summary": "Against measurements on amorphous metals, this method's mean error, and its root-mean-square error in a change, were: density 3% high and 9% (31 cases); Young's modulus 9% low and 17% (58 cases, and 2 with no value). Over amorphous materials of all sorts, they were 1% high and 2% for 50 bond lengths, and 1% high and 13% for 53 coordination numbers. No formation energy or thermal conductivity was compared. Magnetisations were compared almost only for alloys rich in Fe, Co and Ni. The spins start parallel, so a dilute alloy can keep a moment here and really be no ferromagnet, as Co₄₅Y₅₅ did, with 0.12 T. Moduli for which DFT relaxed the atoms under strain, as here, weren't compared with measurements. In those that were, a learned potential proposed how the atoms shift, which relaxes them less fully, and so gives stiffer values. So this record's method is probably further below measured moduli, on average, than that comparison shows.", "properties": {"density": {"bar": "missed, with an error in a change of 9%, against a bar of 5.5% and 80% for predicting no change", "least_change_taken_as_resolved": "10%"}, "Young's modulus": {"bar": "unchecked", "least_change_taken_as_resolved": "22%"}}}, "atoms_in_the_cell": {"B": 38, "Ni": 64}, "density_g_per_cm3": 7.743, "youngs_modulus_gpa": 150.17, "mean_coordination": 11.294, "mean_bond_length_angstrom": 2.292, "formation_energy_ev_per_atom": -0.176, "bulk_modulus_gpa": 229.473, "shear_modulus_gpa": 53.982, "failures": [], "structure_from_the_learned_potential": {"cubic_cell_side_angstrom": 9.665, "positions_angstrom": {"B": [[1.923, 6.261, 2.324], [3.18, 4.6, 4.424], [8.996, 4.476, 0.022], [2.44, 3.669, 9.641], [4.726, 5.194, 1.004], [5.969, 7.714, 8.811], [3.964, 5.17, 7.347], [6.618, 8.83, 3.232], [9.515, 8.116, 1.664], [5.086, 7.444, 2.836], [8.189, 3.338, 6.993], [3.541, 1.584, 4.805], [7.537, 4.95, 6.144], [0.456, 5.735, 9.02], [3.635, 8.623, 2.902], [9.134, 0.691, 4.866], [3.586, 9.456, 7.134], [1.746, 1.29, 1.888], [5.304, 2.793, 7.315], [7.486, 9.444, 7.078], [9.357, 6.765, 4.352], [0.205, 6.046, 6.01], [2.786, 7.418, 9.013], [7.668, 2.459, 1.438], [7.525, 5.41, 2.212], [1.915, 8.717, 6.539], [6.816, 6.052, 8.869], [4.929, 3.597, 1.799], [1.199, 3.416, 2.627], [1.073, 9.42, 4.648], [0.526, 1.448, 8.847], [1.621, 3.038, 6.603], [9.646, 3.463, 3.96], [9.357, 8.232, 9.402], [7.681, 0.914, 0.648], [6.284, 1.929, 4.334], [4.474, 0.685, 0.381], [6.415, 5.809, 4.988]], "Ni": [[2.138, 5.115, 6.248], [6.123, 6.737, 1.122], [1.169, 4.886, 1.042], [3.392, 2.269, 1.154], [3.374, 7.262, 7.042], [7.837, 7.788, 8.111], [3.117, 4.504, 2.374], [8.88, 3.87, 2.035], [6.092, 6.34, 6.998], [8.196, 2.392, 4.886], [2.153, 1.035, 6.106], [7.153, 0.083, 5.121], [4.189, 8.667, 8.951], [8.032, 7.025, 5.724], [3.476, 8.878, 5.183], [5.302, 9.009, 1.594], [6.38, 0.019, 9.088], [7.26, 6.982, 3.329], [4.324, 3.766, 8.958], [2.01, 2.959, 4.487], [0.812, 7.156, 7.667], [2.28, 2.156, 8.329], [4.424, 1.293, 8.205], [4.482, 5.474, 5.491], [6.675, 3.306, 2.909], [8.37, 2.62, 9.238], [0.305, 0.22, 0.991], [5.544, 7.663, 4.793], [8.45, 6.389, 0.38], [4.701, 6.174, 8.928], [0.937, 2.581, 0.75], [1.664, 9.346, 8.431], [4.453, 2.999, 3.791], [3.632, 3.237, 6.342], [7.031, 1.74, 7.272], [9.611, 1.861, 6.95], [6.158, 3.622, 5.544], [9.488, 9.091, 6.312], [0.002, 4.057, 5.886], [8.603, 5.496, 7.729], [0.662, 3.853, 8.286], [9.466, 6.378, 2.488], [5.582, 8.766, 6.942], [5.043, 0.429, 3.677], [8.196, 4.949, 4.182], [1.222, 5.184, 3.943], [3.557, 6.909, 1.303], [6.601, 4.138, 7.906], [1.252, 7.249, 0.51], [0.226, 1.58, 3.197], [7.725, 8.702, 1.311], [1.404, 7.398, 5.199], [8.71, 0.255, 8.604], [1.528, 8.182, 2.861], [5.833, 2.079, 0.709], [5.075, 1.305, 5.88], [2.875, 9.472, 1.191], [2.455, 5.476, 8.712], [3.337, 6.744, 3.756], [5.387, 5.377, 3.107], [7.407, 0.989, 2.796], [8.947, 8.721, 3.645], [2.513, 0.635, 3.508], [6.765, 4.413, 0.67]]}}, "structure_relaxed_by_dft": {"cubic_cell_side_angstrom": 9.632, "positions_angstrom": {"B": [[1.849, 6.446, 2.262], [2.925, 4.76, 4.264], [9.056, 4.297, 0.051], [2.536, 3.719, 0.191], [4.735, 5.275, 1.037], [5.965, 7.671, 8.784], [4.001, 5.086, 7.285], [5.708, 8.964, 3.616], [9.159, 8.882, 2.313], [5.08, 7.429, 2.802], [8.252, 3.289, 7.018], [3.574, 1.853, 4.745], [7.524, 4.787, 6.069], [0.458, 5.645, 8.968], [3.809, 8.772, 2.942], [9.205, 0.685, 5.126], [3.654, 9.303, 7.084], [1.704, 1.439, 1.983], [5.337, 2.666, 7.376], [7.408, 9.367, 7.102], [9.339, 6.593, 4.346], [0.184, 6.026, 6.036], [2.78, 7.238, 8.921], [7.747, 2.21, 1.638], [7.526, 5.727, 2.148], [2.014, 8.655, 6.474], [6.777, 5.986, 8.832], [4.965, 3.591, 1.886], [1.042, 3.211, 2.595], [1.31, 9.339, 4.868], [0.576, 1.473, 8.763], [1.634, 3.056, 6.57], [9.475, 3.379, 3.853], [9.537, 8.273, 8.95], [7.583, 0.771, 0.672], [6.317, 1.704, 4.452], [4.494, 0.716, 0.389], [6.345, 5.555, 5.001]], "Ni": [[2.076, 5.036, 6.127], [6.128, 6.8, 1.033], [1.108, 4.99, 1.081], [3.437, 2.315, 1.284], [3.405, 7.158, 6.946], [7.834, 7.696, 8.042], [3.181, 4.667, 2.13], [8.732, 3.897, 1.976], [6.037, 6.102, 6.965], [8.16, 2.286, 4.903], [2.334, 1.046, 6.153], [7.084, 9.558, 5.142], [4.162, 8.59, 8.963], [7.931, 6.936, 5.632], [3.54, 8.808, 5.05], [5.458, 9.05, 1.558], [6.335, 0.056, 8.957], [7.2, 7.56, 3.136], [4.383, 3.714, 8.97], [1.903, 3.019, 4.511], [0.927, 7.033, 7.628], [2.284, 2.306, 8.341], [4.307, 1.234, 8.169], [4.402, 5.332, 5.389], [6.641, 3.033, 3.012], [8.206, 2.544, 9.343], [0.536, 0.186, 0.886], [5.523, 7.382, 4.839], [8.405, 6.096, 0.329], [4.628, 6.145, 8.889], [0.921, 2.665, 0.696], [1.747, 9.326, 8.368], [4.339, 3.412, 3.853], [3.656, 3.188, 6.398], [7.059, 1.679, 7.1], [0.037, 1.78, 6.811], [6.089, 3.469, 5.593], [9.545, 8.963, 6.531], [9.542, 4.072, 5.738], [8.574, 5.475, 7.599], [0.455, 3.736, 8.128], [9.355, 6.782, 2.413], [5.572, 8.539, 6.916], [4.851, 1.104, 3.249], [8.038, 5.019, 3.998], [1.053, 5.133, 3.663], [3.552, 7.047, 1.292], [6.664, 4.009, 7.972], [1.209, 7.364, 0.453], [0.094, 1.354, 3.212], [8.022, 8.469, 0.837], [1.443, 7.272, 5.144], [8.668, 0.32, 8.571], [1.554, 8.336, 2.805], [5.874, 2.049, 0.793], [4.985, 1.127, 5.85], [2.954, 9.575, 1.281], [2.412, 5.266, 8.598], [3.331, 6.709, 3.662], [5.64, 5.435, 3.045], [7.404, 0.54, 2.732], [9.177, 8.603, 4.165], [2.481, 0.763, 3.595], [6.572, 4.408, 0.797]]}}, "run_times": ["tight r²SCAN relaxation in our DFT code, 6 runs (98 to 102 atoms): 14 to 35 s each on 16 vCPUs (AMD EPYC, Intel Xeon).", "r²SCAN relaxations in our DFT code at a strain of each sign, 22 runs (98 to 102 atoms): 27 to 55 s each on 16 vCPUs (AMD EPYC, Intel Xeon)."]}